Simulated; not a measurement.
{"formula": "Ba2CaMgAl2F14", "space_group": "C2/c", "property": "surface energy and band edges", "of": {"face": "(3 1 0)", "termination": "3 F, with 2 F at 0.16 Å beneath it as cut"}, "method": {"name": "r²SCAN on a slab, with HSE06 for the band edges that are marked so", "program": "dft", "known_error": "In our tests on ten faces, ionisation energies were on average 0.4 eV off in HSE06 and 0.8 in r²SCAN, and up to 1.1 and 1.7 too low (MgO), and seven faces' affinities 0.3 and 0.4 eV off on average, and up to 0.9 and 1.2; the surface energy is untested."}, "notes": ["The band edges are the crystal's own, and leave out the face's states in the gap.", "The cut breaks 9.3 Ba–F (2.65 to 3.00 Å), 2.7 Ca–F (2.38 to 2.52 Å), 2.7 Mg–F (1.98 to 2.04 Å) and 1.3 Al–F (1.77 Å) bonds per nm², for the two new faces together.", "The slab is bare and stoichiometric. A learned potential (PET-OMat) chose its cut and starting positions, from which r²SCAN relaxed it, with its middle held. A reconstruction may have been missed.", "The remaining notes are on the crystal's structure and ground state.", "The gap of a halide in r²SCAN is typically 25 to 35% too narrow, by our tests."], "caution": "Some of these results are doubtful; see the notes after them.", "values": {"surface_energy_J_per_m2": 0.53, "ionisation_energy_eV": 9.24, "electron_affinity_eV": 0.81, "ionisation_energy_hse06_eV": 10.33, "electron_affinity_hse06_eV": 0.58, "gap_at_face_eV": 6.86, "filled_surface_states_above_valence_top_eV": 1.19, "empty_surface_states_below_conduction_bottom_eV": 0.39, "tensile_surface_stress_averaged_over_directions_N_per_m": 1.1, "outer_atoms_move_out_from_slab_middle_A": {"F": {"least": -0.19, "greatest": 0.01}}}, "structure": {"cell": {"a": 13.57, "b": 5.198, "c": 14.58, "beta": 92.08}, "sites": [["Ba", "8f", 0.192, 0.4618, 0.1179], ["Ca", "4e", 0, 0.938, 0.25], ["Mg", "4a", 0, 0, 0], ["Al", "8f", 0.116, 0.4949, 0.3785], ["F", "8f", 0.0072, 0.4403, 0.6592], ["F", "8f", 0.0663, 0.0522, 0.1192], ["F", "8f", 0.0783, 0.3124, 0.4765], ["F", "8f", 0.1124, 0.2114, 0.9492], ["F", "8f", 0.1271, 0.218, 0.3063], ["F", "8f", 0.1587, 0.3017, 0.7847], ["F", "8f", 0.2406, 0.459, 0.422]], "relaxed_in": "r²SCAN", "starting_structure": "a measured one from the Crystallography Open Database", "slab": {"atoms": 200, "thickness_A": 17.1, "surface_cell": {"a": 10.34, "b": 14.58, "gamma": 91.4}}}, "ground_state": {"method": "r²SCAN", "program": "dft", "energy_above_hull_meV_per_atom": 0, "magnetic_order": "none"}, "notes_on_the_results": {"notes": ["Relaxing forms new Mg–F bonds of 1.94 Å in place of severed ones.", "It moves F atoms by up to 1.6 Å, so the values are of a face that has rearranged, and may no longer end as it was cut.", "The lowest of the face's empty states lies only 1.19 eV under the vacuum level, and so may reach well outside the face.", "The gap is wider than any in our tests, so the band edges may be off by more than in those.", "Another cut of this face gives 0.48 J/m²."]}, "run_times": {"this_property": ["The learned potential PET-OMat, first guess at the structure, which DFT may not use (40 atoms): 12 s on 4 vCPUs (AMD EPYC).", "The learned potential PET-OMat, screening and relaxations of candidate slabs, 4 runs: from 1.9 min (at most 128 atoms, 1 face) to 17 min (at most 128 atoms, 13 faces) on 16 vCPUs (AMD EPYC), summing to 34 min.", "r²SCAN relaxation in a fixed cell, 9 runs (cell with vacuum): from 19 s (40 atoms, 12 k-points, 6 steps) to 5.1 min (200 atoms, 4 k-points, 6 steps) on 16 vCPUs, summing to 21 min.", "r²SCAN relaxation in a fixed cell (120 atoms, 4 k-points, cell with vacuum, 6 steps): 7 s on one H100 GPU.", "r²SCAN single point, 5 runs: from 55 s (40 atoms, 6 k-points, cell with vacuum) to 5.1 min (120 atoms, 4 k-points, cell with vacuum) on 4 vCPUs, summing to 12 min.", "r²SCAN single point, 16 runs: from 10 s (80 atoms, 4 k-points, cell with vacuum) to 2.6 min (200 atoms, 4 k-points, cell with vacuum) on 16 vCPUs, summing to 18 min.", "r²SCAN single point with band energies, 5 runs (cell with vacuum): from 67 s (80 atoms, 12 k-points, bands at 29 k-points) to 15 min (200 atoms, 4 k-points, bands at 14 k-points) on 16 vCPUs, summing to 39 min.", "r²SCAN single point with band energies, 2 runs (40 atoms, bands at 1 k-point): 26 s (12 k-points) and 27 s (15 k-points) on 4 vCPUs (Intel Xeon).", "HSE06 single point (40 atoms, 12 k-points): 22 s on 16 vCPUs (AMD EPYC).", "HSE06 single point, 5 runs (cell with vacuum): from 45 s (80 atoms, 3 k-points) to 3.8 min (120 atoms, 2 k-points) on 16 vCPUs, summing to 9.8 min.", "Together these used 34 vCPU-hours and 7 s of an H100.", "These runs were for 5 cuts of its faces together."]}}